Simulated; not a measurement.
{"formula": "SrCaAuBi", "space_group": "F-43m", "property": "band gap", "method": {"name": "HSE06, without phonons or spin–orbit coupling, but for the values that name the coupling", "program": "dft"}, "notes": ["The change that spin–orbit coupling makes to the gap is from HSE06 made self-consistent with it.", "The gap with the coupling is the one to compare with measurement.", "In our tests on 16 gaps under 4 eV, HSE06 with the coupling was 0.2 eV narrower than measured on average, and it can be 1 eV narrower in an ionic crystal.", "The remaining notes are on the crystal's structure and ground state.", "The ground state's two gaps alone don't show whether spin–orbit coupling has inverted the bands."], "caution": "Some of these results are doubtful; see the notes after them.", "values": {"band_gap_eV": 0.43, "gap_type": "direct", "valence_top_at": "L", "conduction_bottom_at": "L", "least_direct_gap_eV": 0.43, "band_gap_with_spin_orbit_eV": 0.17, "least_direct_gap_with_spin_orbit_eV": 0.17}, "structure": {"cell": {"a": 7.726}, "sites": [["Sr", "4a", 0, 0, 0], ["Ca", "4b", 0.5, 0.5, 0.5], ["Au", "4c", 0.25, 0.25, 0.25], ["Bi", "4d", 0.75, 0.75, 0.75]], "relaxed_in": "r²SCAN+rVV10", "starting_structure": "a calculated one from the Alexandria database"}, "ground_state": {"method": "r²SCAN+rVV10", "program": "dft", "energy_above_hull_meV_per_atom": 54, "band_gap_eV": 0.5, "band_gap_with_spin_orbit_eV": 0.23, "magnetic_order": "none"}, "notes_on_the_results": {"notes": ["In so narrow a gap the coupling may have inverted the bands, which this calculation doesn't check."], "on_the_method": {"known_error": "In our tests on 27 semiconductors to which it gave under 1 eV, HSE06 missed the measured gap by 0.2 eV on average."}}, "run_times": {"this_property": ["HSE06 single point with band energies (4 atoms, 5×5×5 k-mesh, bands at 3 k-points): 21 s on 16 vCPUs (AMD EPYC).", "HSE06+SOC single point with band energies, 6 runs (4 atoms, 5×5×5 k-mesh): from 2.0 min (bands at 2 k-points) to 3.0 min (bands at 15 k-points) on 16 vCPUs (AMD EPYC), summing to 16 min.", "Together these used 4.3 vCPU-hours."]}}